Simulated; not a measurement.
{"material": "amorphous Y₃₆Zr₃₅La₂₉ oxynitride with 31% N", "family": "amorphous high-κ oxides", "design": {"base": "Y", "second": "La", "second_percent": 29, "third": "Zr", "third_percent": 35, "fourth": null, "fourth_percent": 0, "nitrogen": 31}, "nominal_atomic_percent": {"La": 11.84, "N": 18.35, "O": 40.84, "Y": 14.69, "Zr": 14.28}, "method": "One cell of this glass, which learned potentials quenched from the melt and DFT then relaxed. One cell's values scatter about the glass's. Springs kept the hot anions from pairing. So fast a quench leaves more disorder than a real glass has, and the composition may really crystallise or unmix. VASP then calculated the cells in r²SCAN+rVV10 at one k-point, without spin. A cell counts as relaxed if no force is over 0.15 eV/Å. A learned potential proposes how the ions follow a strain or a field, and directions in which it slides are pinned. That can leave one cell's modulus a fifth too high. The moduli are Voigt's averages, an upper bound. Neighbours are counted within 1.32 times the cation's usual distance to its three nearest anions, and their means are over the cations. The mean bond length averages each kind of bond's median. The formation energy is from the elements' crystals and molecules, whose runs had their own cutoff and k-meshes, with no correction. The electrons' responses are plain r²SCAN's. The spectrum is of independent electrons on a finer mesh, with the empty bands raised by HSE06's shift. Tauc's line is fitted where α is 30,000 to 200,000 per cm, and no gap is given where it ends well below the cells' lowest transitions. The index is at 633 nm, from ε∞ in a finite field, with that spectrum's dispersion.", "check_against_measurements": {"summary": "Against measurements on dense films and bulk glasses of oxides and oxynitrides, this method's mean error, and its root-mean-square error in a change, were: density 1% low and 5% (45 cases); Young's modulus 18% low and 21% (29 cases); index 1% high and 3% (34 cases); dielectric constant κ 3% low and 37% (76 cases); Tauc gap 13% low and 23% (31 cases, and 1 with no value). Over amorphous materials of all sorts, they were 1% high and 2% for 50 bond lengths, and 1% high and 13% for 53 coordination numbers. No formation energy or thermal conductivity was compared.", "properties": {"density": {"bar": "met", "least_change_taken_as_resolved": "12%"}, "Young's modulus": {"bar": "missed, with an error in a change of 21% (23% among films), against a bar of 11% and 64% for predicting no change", "least_change_taken_as_resolved": "26%"}, "refractive index": {"bar": "missed, with an error in a change of 4.1% among films, against a bar of 3.5% and 19% for predicting no change", "least_change_taken_as_resolved": "7%"}, "dielectric constant κ": {"bar": "missed, with an error in a change of 37% (45% among films), against a bar of 15% and 90% for predicting no change", "least_change_taken_as_resolved": "57%"}, "Tauc gap": {"bar": "missed, with an error in a change of 23%, against a bar of 9% and 39% for predicting no change", "least_change_taken_as_resolved": "26%"}, "mean bond length": {"bar": "missed, with an error in a change of 2.7% among films, against a bar of 2% and 22% for predicting no change", "least_change_taken_as_resolved": "4%"}, "mean coordination number": {"bar": "missed, with an error in a change of 13% (15% among films), against a bar of 10% and 69% for predicting no change", "least_change_taken_as_resolved": "17%"}}}, "known_limit": "In the comparison with measurements, five of nine films with much La or Zr had a calculated κ of 1.6 to 1.8 times the measured one, though two of LaLuO₃ had a third too little. So a rise in κ that comes from adding either may not be real.", "atoms_in_the_cell": {"La": 11, "N": 18, "O": 40, "Y": 15, "Zr": 14}, "density_g_per_cm3": 5.524, "youngs_modulus_gpa": 94.12, "mean_coordination": 5.85, "mean_bond_length_angstrom": 2.299, "formation_energy_ev_per_atom": -3.035, "bulk_modulus_gpa": 107.166, "shear_modulus_gpa": 34.766, "failures": [], "structure_from_the_learned_potential": {"cubic_cell_side_angstrom": 11.49, "positions_angstrom": {"La": [[5.26, 1.63, 5.171], [9.8, 9.83, 1.162], [7.4, 3.518, 2.52], [11.02, 3.925, 3.151], [0.755, 1.48, 0.556], [2.645, 2.246, 8.869], [3.873, 5.025, 2.908], [2.884, 6.323, 8.456], [4.599, 2.009, 0.459], [10.566, 4.062, 9.419], [1.991, 1.798, 3.696]], "N": [[11.029, 7.801, 1.045], [0.451, 7.111, 7.842], [9.123, 5.105, 2.827], [7.221, 5.379, 6.978], [3.39, 11.366, 4.362], [9.981, 4.508, 6.992], [4.515, 4.795, 7.091], [5.693, 9.88, 3.264], [6.687, 2.474, 7.201], [0.565, 0.659, 5.293], [10.273, 9.262, 8.864], [6.622, 4.07, 4.636], [9.5, 2.271, 5.023], [11.026, 6.898, 4.89], [4.619, 11.0, 8.96], [10.333, 0.315, 11.268], [1.582, 4.309, 7.705], [7.543, 0.004, 9.582]], "O": [[8.129, 8.164, 3.441], [4.254, 4.983, 9.79], [5.633, 1.451, 2.881], [9.524, 10.605, 5.913], [5.21, 2.375, 9.592], [3.19, 1.978, 6.582], [8.651, 8.147, 6.49], [5.303, 6.876, 3.392], [9.83, 6.321, 9.986], [1.329, 9.269, 10.324], [1.428, 9.061, 5.058], [3.344, 6.099, 0.944], [7.012, 8.611, 8.973], [5.049, 11.179, 0.777], [3.227, 6.064, 5.078], [8.349, 11.221, 3.393], [1.172, 10.478, 7.67], [2.459, 2.874, 11.095], [3.361, 9.319, 6.88], [3.76, 3.208, 4.328], [11.484, 1.864, 8.642], [7.429, 1.52, 0.947], [7.417, 9.757, 0.92], [0.926, 3.891, 5.126], [11.219, 1.574, 2.666], [6.896, 5.508, 9.703], [8.721, 2.988, 9.95], [2.715, 0.738, 1.68], [5.473, 4.113, 1.249], [3.893, 8.406, 9.603], [1.971, 0.296, 9.99], [6.573, 10.821, 6.743], [1.585, 6.549, 10.406], [10.919, 10.102, 3.118], [2.725, 8.859, 2.451], [5.624, 7.821, 5.874], [11.062, 4.251, 0.393], [7.37, 6.683, 0.959], [5.084, 8.162, 0.552], [1.827, 3.882, 2.252]], "Y": [[11.013, 8.763, 6.543], [1.73, 4.803, 0.24], [5.93, 9.768, 10.695], [11.297, 2.439, 6.512], [8.229, 6.766, 8.419], [0.475, 8.25, 3.18], [5.515, 5.91, 11.367], [8.456, 10.085, 8.001], [11.4, 11.195, 9.355], [9.546, 6.126, 0.802], [2.776, 8.05, 0.208], [8.893, 6.516, 4.63], [3.785, 8.182, 4.704], [5.374, 9.154, 7.569], [7.654, 9.7, 4.93]], "Zr": [[6.761, 11.363, 2.161], [2.884, 4.007, 6.083], [8.084, 3.549, 6.141], [2.037, 10.777, 5.807], [5.725, 5.683, 5.679], [6.462, 8.059, 2.186], [3.799, 10.63, 2.515], [0.132, 5.583, 6.448], [2.76, 10.07, 8.976], [8.575, 1.263, 10.823], [5.892, 4.194, 8.523], [6.109, 0.866, 8.462], [10.231, 0.421, 4.298], [11.378, 7.755, 9.765]]}}, "structure_relaxed_by_dft": {"cubic_cell_side_angstrom": 11.478, "positions_angstrom": {"La": [[5.302, 1.662, 5.138], [9.78, 9.783, 1.26], [7.344, 3.624, 2.427], [10.983, 3.898, 3.225], [0.703, 1.511, 0.582], [2.58, 2.241, 8.88], [3.842, 4.979, 2.892], [2.879, 6.41, 8.436], [4.535, 1.919, 0.434], [10.547, 4.074, 9.442], [1.964, 1.794, 3.707]], "N": [[11.039, 7.761, 1.105], [0.447, 7.097, 7.848], [9.115, 5.093, 2.889], [7.49, 5.606, 6.521], [3.42, 11.332, 4.455], [10.023, 4.463, 7.04], [4.594, 5.033, 7.027], [5.691, 9.774, 3.238], [6.746, 2.576, 7.246], [0.59, 0.651, 5.33], [10.281, 9.263, 8.808], [6.512, 3.906, 4.565], [9.527, 2.297, 5.024], [11.049, 6.855, 4.921], [4.615, 10.979, 8.915], [10.273, 0.287, 11.305], [1.662, 4.306, 7.712], [7.503, 0.039, 9.541]], "O": [[8.159, 8.174, 3.379], [4.179, 4.945, 9.761], [5.401, 1.23, 2.798], [9.496, 10.651, 5.928], [5.142, 2.367, 9.554], [3.53, 2.164, 6.745], [8.695, 8.22, 6.452], [5.418, 6.743, 3.41], [9.783, 6.352, 9.985], [1.296, 9.263, 10.335], [1.425, 9.018, 5.072], [3.327, 6.117, 0.963], [7.014, 8.609, 8.888], [5.006, 11.058, 0.718], [3.171, 6.088, 4.986], [8.296, 11.235, 3.393], [1.237, 10.597, 7.722], [2.41, 2.881, 11.096], [3.301, 9.152, 6.95], [3.694, 3.177, 4.334], [11.446, 1.862, 8.708], [7.364, 1.499, 0.983], [7.414, 9.688, 0.899], [0.955, 3.838, 5.18], [11.173, 1.535, 2.698], [6.826, 5.525, 9.491], [8.728, 3.058, 10.163], [2.668, 0.713, 1.706], [5.369, 4.06, 1.184], [3.905, 8.419, 9.68], [1.985, 0.287, 10.086], [6.541, 10.869, 6.695], [1.575, 6.572, 10.403], [10.887, 10.035, 3.213], [2.748, 8.869, 2.474], [5.698, 7.955, 5.753], [11.046, 4.277, 0.418], [7.341, 6.483, 0.97], [5.133, 8.067, 0.535], [1.794, 3.884, 2.251]], "Y": [[10.988, 8.743, 6.52], [1.73, 4.819, 0.239], [5.911, 9.702, 10.643], [11.278, 2.417, 6.552], [8.242, 6.782, 8.309], [0.511, 8.191, 3.205], [5.485, 5.877, 11.307], [8.461, 10.126, 7.957], [11.404, 11.158, 9.421], [9.564, 6.075, 0.821], [2.77, 8.07, 0.245], [8.9, 6.559, 4.648], [3.783, 8.198, 4.665], [5.36, 9.165, 7.517], [7.578, 9.667, 4.91]], "Zr": [[6.731, 11.289, 2.123], [2.968, 4.066, 6.1], [8.101, 3.574, 6.055], [2.028, 10.723, 5.828], [5.804, 5.743, 5.498], [6.481, 7.987, 2.161], [3.826, 10.672, 2.563], [0.162, 5.554, 6.457], [2.772, 10.079, 9.018], [8.529, 1.255, 10.846], [5.755, 4.161, 8.497], [6.078, 0.884, 8.401], [10.203, 0.399, 4.322], [11.353, 7.75, 9.751]]}}, "run_times": ["melt and quench on the learned potential PET-MAD-S 1.6 (with VASP's single points, to correct its pressure), 6 runs (98 to 103 atoms): 6,789 to 10,087 s each on 4 vCPUs (AMD EPYC).", "r²SCAN+rVV10 relaxation in VASP, 6 runs (98 to 103 atoms): 425 to 2,012 s each on 16 vCPUs (AMD EPYC, Intel Xeon).", "r²SCAN response to a field in VASP, 4 runs (98 to 103 atoms): 2,268 to 4,625 s each on 16 vCPUs (AMD EPYC, Intel Xeon).", "r²SCAN+rVV10 force constants in VASP, 4 runs (98 to 103 atoms): 755 to 1,581 s each on 16 vCPUs (AMD EPYC).", "r²SCAN+rVV10 elastic constants in VASP, 6 runs (98 to 103 atoms): 744 to 1,985 s each on 16 vCPUs (AMD EPYC).", "HSE06 levels in VASP, 4 runs (98 to 103 atoms): 313 to 566 s each on 16 vCPUs (AMD EPYC, Intel Xeon).", "r²SCAN optical spectrum in VASP, 4 runs (98 to 103 atoms): 495 to 1,508 s each on 16 vCPUs (AMD EPYC, Intel Xeon)."]}